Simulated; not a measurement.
{"formula": "Y8Se3S4", "space_group": "C2/m", "property": "plasma frequency and Fermi velocity", "method": {"name": "r²SCAN", "program": "The DFT code and BoltzTraP2 26.3.1", "known_error": "In our tests on 28 metals, its plasma frequencies missed the measured ones by 13% in the median and were mostly too high, most of all in the magnets Fe and FeSn, at 1.7 and 2.6 times the measured."}, "notes": ["BoltzTraP2 interpolated the bands from 1234 irreducible k-points. The sums over the Fermi surface are at 300 K, without spin–orbit coupling. The plasma frequency is Drude's, unscreened. All electrons are taken to have one mean free path λ, which isn't calculated. Correlations that make electrons heavier are left out."], "values": {"plasma_frequency_eV": 2.81, "rms_fermi_velocity_1e5_m_per_s": 3.98, "resistivity_times_mean_free_path_1e-16_ohm_m2": 27.6, "lowest_plasma_frequency_eV": 2.51, "highest_plasma_frequency_eV": 3.28, "resistivity_times_mean_free_path_along_best_axis_1e-16_ohm_m2": 20.4, "resistivity_times_mean_free_path_along_worst_axis_1e-16_ohm_m2": 36.9}, "structure": {"cell": {"a": 11.21, "b": 11.224, "c": 7.911, "beta": 134.87}, "sites": [["Y", "4g", 0, 0.2611, 0], ["Y", "4h", 0, 0.2437, 0.5], ["Y", "4i", 0.2521, 0, 0.5171], ["Y", "4i", 0.2527, 0, 0.99], ["Se", "2a", 0, 0, 0], ["Se", "4f", 0.25, 0.25, 0.5], ["S", "2b", 0, 0.5, 0], ["S", "2c", 0, 0, 0.5], ["S", "4e", 0.25, 0.25, 0]], "relaxed_in": "r²SCAN", "starting_structure": "a calculated one from the Alexandria database"}, "ground_state": {"method": "r²SCAN", "program": "dft", "energy_above_hull_meV_per_atom": 27, "magnetic_order": "none"}, "notes_on_the_results": {"notes": ["The plasma frequency is 3.28 eV normal to the bc plane, 2.59 along b and 2.51 along c, with a root mean square of 2.81. On their own k-mesh, these sums have 0.45 states per eV and atom at the Fermi level.", "The resistivity times λ is 20.4 × 10⁻¹⁶ Ω m² normal to the bc plane, 30.8 along b and 36.9 along c, with a harmonic mean of 27.6."]}, "run_times": {"this_property": ["r²SCAN single point with band energies, 7 runs (15 atoms, 5×5×5 k-mesh): from 14 s (bands at 68 k-points) to 67 s (bands at 1,234 k-points) on 16 vCPUs (AMD EPYC), summing to 3.7 min.", "BoltzTraP2, band interpolation and Boltzmann transport, 4 runs (15 atoms): from 3 s (5 bands, 68 irreducible k-points) to 9 s (6 bands, 1,234 irreducible k-points) on 4 vCPUs (AMD EPYC), summing to 20 s.", "Together these used 60 vCPU-minutes."]}}